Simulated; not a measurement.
{"formula": "C10H14Cu2I2N4Se2", "space_group": "P2_1/c", "property": "point defect", "of": {"defect": "P on N's site", "site_is_one_of": [["N", "4e", 0.1905, 0.0152, 0.5072], ["N", "4e", 0.3733, 0.1358, 0.5443]]}, "method": {"name": "r²SCAN+rVV10 supercell at one k-point, searched from several starting structures in PBEsol, corrected for its size, and set against HSE06's band edges", "program": "VASP 6.6.1, with our DFT code for the band edges and the permittivity, and pydefect 0.10.1 for the correction"}, "notes": ["Charges from +2 to −2 were calculated, in a supercell of 136 atoms whose images lie 11.1 Å apart. There, at one mean-value k-point, away from Γ, VASP relaxed 18 defect structures with PBEsol, and then, with r²SCAN+rVV10, the best at each charge that the defect held. A relaxation stops, often at its first step in the second functional, once it is predicted to gain under 4 meV more in the first or 8 meV in the second, and that gain is counted. One that runs out of steps may have up to 50 meV left. The size correction (after Kumagai and Oba) uses a static permittivity of 4.5 to 5.1 by axis.", "An electron that might trap itself beside it wasn't sought. Only the nearest neighbours are listed, so longer bonds may be left out.", "The remaining notes are on the crystal's structure and ground state.", "r²SCAN binds monovalent Cu in halides too weakly against divalent Cu and the metal, by 0.3 to 0.5 eV for each Cu atom in our tests against measurement. So it makes the real CuCl, CuBr and CuI unstable, and halides with less Cu too stable.", "r²SCAN+rVV10 puts Cu's and Ag's filled d levels too high, so such a compound's gap is typically 0.6 to 1.1 eV too narrow, and can close."], "caution": "Some of these results are doubtful; see the notes after them.", "values": {"stable_charges": null, "transition_levels": null, "formation_energy_with_fermi_level_at_valence_band_top_eV": null, "formation_energy_with_fermi_level_in_mid_gap_eV": null}, "structure": {"cell": {"a": 9.788, "b": 10.547, "c": 7.909, "beta": 102.94}, "sites": [["Cu", "4e", 0.0642, 0.1213, 0.0348], ["C", "4e", 0.0485, 0.5316, 0.9493], ["C", "4e", 0.2384, 0.1262, 0.4576], ["C", "4e", 0.295, 0.5443, 0.1259], ["C", "4e", 0.4098, 0.0313, 0.6495], ["C", "4e", 0.4634, 0.2432, 0.5334], ["N", "4e", 0.1905, 0.0152, 0.5072], ["N", "4e", 0.3733, 0.1358, 0.5443], ["H", "4e", 0.0135, 0.5117, 0.8108], ["H", "4e", 0.0518, 0.634, 0.9702], ["H", "4e", 0.2768, 0.634, 0.182], ["H", "4e", 0.4188, 0.171, 0.0765], ["H", "4e", 0.4331, 0.7234, 0.8864], ["H", "4e", 0.4719, 0.243, 0.8996], ["H", "4e", 0.5136, 0.0214, 0.7307], ["Se", "4e", 0.1381, 0.2454, 0.3057], ["I", "4e", 0.209, 0.591, 0.5619]], "relaxed_in": "r²SCAN+rVV10", "starting_structure": "a measured one from the Crystallography Open Database"}, "ground_state": {"method": "r²SCAN+rVV10", "program": "our DFT code", "energy_above_hull_meV_per_atom": 210, "magnetic_order": "none"}, "notes_on_the_results": {"notes": ["The band edges are HSE06's, by our DFT code, 3.5 eV apart. Aligned by the mean electrostatic potential, HSE06's valence-band top lies 0.61 eV below r²SCAN+rVV10's, and its conduction-band bottom 0.35 eV above r²SCAN+rVV10's, whose gap is 2.59 eV with the supercell's settings. These values leave out spin–orbit coupling, which narrows the ground state's gap by 0.08 eV. Unless it is said below, a deep level stays put while those edges move, so its depth changes by that edge's shift.", "The defect's levels aren't settled, since at a charge of −2 a run didn't finish or didn't settle.", "The study goes on without counting those runs of the defect, so none of the numbers below is settled. As the Fermi level rises through the gap, the defect's charge goes from 0 to −1. (0/−1) lies 2.50 eV above the valence-band top and 1.05 eV below the conduction-band bottom.", "At a charge of 0, it has 3 C at 1.74 to 1.80 Å, where N had 3 C at 1.35 to 1.45 Å, and lies 0.7 Å off the site, and one H atom has moved 0.8 Å away from the defect's site. At a charge of −1, with one unpaired electron and 43% of the atoms' spin on one C, it has 3 C at 1.78 to 1.83 Å, where N had 3 C at 1.35 to 1.45 Å, and lies 1.0 Å off the site, and 5 H atoms have moved 0.7 to 0.9 Å off their sites.", "Formation energy, not settled: 1.84 eV with the Fermi level in mid-gap (1.84 eV at the valence-band top and 0.78 eV at the conduction-band bottom), with chemical potentials, counted from the elements at 0 K, of −0.89 eV for P and −0.49 eV for N, in equilibrium with elemental C, solid NH₃ from the Materials Project, solid CH₄ from the Materials Project and solid P₃N₉H₁₂ from the Materials Project. By these energies the crystal can't form from H₂, I₂ and N₂ at 1000 K and 1 bar (−0.71 eV for H, −1.06 eV for I and −1.03 eV for N), so, of the growths that its competing phases allow, the one that needs the least of those gases is taken, whether or not it is the best. These energies put the crystal 210 meV per atom above its competing phases of other formulas, so it is taken as level with them, which narrows the chemical potentials' range or fixes them.", "At a charge of −1 the defect can capture a hole from the valence-band top, which frees 2.50 eV. Its luminescence isn't settled, since its levels aren't, so these numbers are only for information. The atoms then move, by 5.8 amu^½ Å in mass-weighted distance, and give 0.50 eV to phonons, so the emission peaks at 1.99 eV. Of that relaxation, 0.09 eV is the correction for the cell's size, mostly for the ions' polarisation beyond it. The motion and its forces are only those within the cell. By the forces that set off that motion, the phonons' mean energy is 63 meV, and so the Huang–Rhys factor is 8.0. That makes the band 0.42 eV wide at half its height in the cold, and 0.46 eV at 300 K. The two states' parabolas cross 2.0 eV up, which is the classical barrier to capture without light. Any error in HSE06's gap passes into these energies.", "At a charge of −2 at least one starting structure didn't settle, or rearranged the whole cell, and is left out. It didn't settle on every site, so a lower one may have been missed."], "on_the_method": {"known_error": "This sort of defect wasn't checked systematically, but donors' levels deeper than 0.1 eV were 0.4 eV from measured ones on average, and anion vacancies' 0.6 eV; formation energies were 0.5 eV off for Schottky and Frenkel pairs, nearly all in halides, and a like calculation of neutral oxygen vacancies was 0.8 eV off."}}, "run_times": {"this_property": ["Our DFT code, r²SCAN single point, 2 runs (68 atoms): 11 s (12 k-points) and 23 s (48 k-points) on 16 vCPUs (AMD EPYC).", "Our DFT code, r²SCAN single point with band energies, 4 runs (68 atoms): from 15 s (12 k-points, bands at 17 k-points) to 41 s (12 k-points, bands at 63 k-points) on 16 vCPUs (AMD EPYC), summing to 98 s.", "Our DFT code, HSE06 single point with band energies (68 atoms, 12 k-points, bands at 2 k-points): 5.5 min on 32 vCPUs (AMD EPYC).", "Our DFT code, r²SCAN DFPT Γ-point phonons, permittivity and Born charges with their ground state (68 atoms, 24 k-points, further k-points of its own for the field's response): 7.0 min on 16 vCPUs (AMD EPYC).", "pydefect, finite-size charge corrections, 19 runs: 2 to 3 s each on 4 vCPUs, summing to 50 s.", "Its runs, timed or not, include those on the perfect crystal, and any on an element, but not those behind its hull of competing phases."]}}